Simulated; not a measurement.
{"formula": "AgMgRuF6", "space_group": "P-31c", "property": "electronic permittivity and Born charges", "method": {"name": "HSE06 perturbation theory, with the ions held, on the structure from r²SCAN, in its magnetic order", "program": "dft", "known_error": "In our tests of HSE06 on 15 magnetic insulators, beside four in which it gave no value or didn't finish, the electronic permittivity was typically 6% from the measured one, and no crystal's mean error was much over 10%, except in two compounds of Eu, whose values were 20 and 51% too high, but no tested crystal had a moment on a 4d or 5d metal."}, "notes": ["The indices and the reflectance, at normal incidence, hold well below the gap and above the vibrations, and the polarisability is by Clausius and Mossotti's relation. A single permittivity is a mean over directions, and the single index and the reflectance follow from the mean electronic permittivity. The principal indices are listed lowest first, and the birefringence is their spread.", "Tensors have x along a and y in the plane of a and b, and a Born tensor is that of the atom at its site's listed position, with a row for each direction of the field.", "The structure's stability wasn't tested in HSE06.", "The remaining notes are on the crystal's structure and ground state.", "r²SCAN can choose the wrong magnetic order, or give one to a crystal that really has none."], "caution": "Some of these results are doubtful; see the notes after them.", "structure": {"cell": {"a": 5.303, "c": 10.367}, "sites": [["Ag", "2b", 0, 0, 0], ["Mg", "2c", "1/3", "2/3", 0.25], ["Ru", "2d", "2/3", "1/3", 0.25], ["F", "12i", 0.0013, 0.3579, 0.1488]], "relaxed_in": "r²SCAN", "starting_structure": "a calculated one from the Alexandria database"}, "values": {"electronic_permittivity": 2.4, "refractive_index": 1.55, "principal_refractive_indices": [1.522, 1.564, 1.564], "birefringence": 0.042, "reflectance_below_the_gap": 0.047, "electronic_polarisability_Å3_per_formula_unit": 9.61, "electronic_permittivity_tensor": [[2.45, 0, 0], [0, 2.45, 0], [0, 0, 2.32]], "born_charges_e": [{"site": "Ag", "mean": 1.4, "tensor": [[1.29, -0.09, 0], [0.09, 1.29, 0], [0, 0, 1.63]]}, {"site": "Mg", "mean": 2.05, "tensor": [[2.33, 0, 0], [0, 2.33, 0], [0, 0, 1.48]]}, {"site": "Ru", "mean": 2.88, "tensor": [[3.11, 0, 0], [0, 3.11, 0], [0, 0, 2.43]]}, {"site": "F", "mean": -1.06, "tensor": [[-1.5, -0.1, 0.46], [-0.04, -0.74, -0.17], [0.49, -0.15, -0.92]]}]}, "ground_state": {"method": "r²SCAN", "program": "dft", "energy_above_hull_meV_per_atom": 64, "magnetic_order": "ferromagnetic", "kind_of_order_is_decided_in_this_method": false}, "notes_on_the_results": {"notes": ["Where the gap without exact exchange is narrow or closed, as it is here, HSE06's electronic permittivity can be far off.", "The remaining notes are on the crystal's structure and ground state.", "The magnetic order is undecided, since the lowest states are too close to rank with confidence.", "The gap depends on the order: in r²SCAN and on the same k-points, another state, with opposed spins and no net moment, has a gap that is 0.07 eV wider.", "Without a U, the gap in r²SCAN of a compound with moments on an open d shell can be several times too narrow.", "The ground state leaves out spin–orbit coupling, which is strong on Ru, and can change or remove the moments, and with them the order and any gap."]}, "run_times": {"this_property": ["HSE06 single point (18 atoms, 48 k-points, spin-polarised): 94 s on 16 vCPUs (Intel Xeon).", "HSE06 DFPT permittivity and Born charges with their ground state (18 atoms, 48 k-points, further k-points of its own for the field's response, spin-polarised): 6.0 min on 32 vCPUs (Intel Xeon).", "Together these used 3.6 vCPU-hours."]}}